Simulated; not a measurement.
{"step": "Rh(hfac)(CO)2* → Rh(CF3C(O)CC(CF3)O)(CO)2* + H*", "covered_by": "B*, 20 in the cell, or 11.2 a nm²", "abbreviations": {"hfac": "hexafluoroacetylacetonate, C5HO2F6"}, "face": "Rh(211)", "about": "Part of a network of reactions for the thermal atomic layer deposition of Rh on itself. The slab was cut from the crystal at rev-vdW-DF2's lattice (a = 3.811 Å), and is 8.4 Å thick, with its lowest 50% of atoms held. It has (111) terraces three atoms wide, between (100) steps. In rev-vdW-DF2's tests of this slab with Cl, CO and an adatom, a finer k-mesh than the energies' moved an energy of adsorption by up to 0.02 eV (1.3%), a wider cell (where the site was the same) by 0.006 eV (0.4%), and more held layers by 0.03 eV (1.7%), where the percentages are of those energies' mean size. The clean slab has no moment in rev-vdW-DF2, but r²SCAN+rVV10 has a magnetic state that is 2 meV an atom lower, which isn't used.", "method": "Plane-wave PAW DFT in our DFT code. rev-vdW-DF2 made the structures and vibrations, from starts that learned potentials proposed, and r²SCAN+rVV10, optB88-vdW and RPBE are single points on those structures. optB88-vdW is close kin to rev-vdW-DF2, so their agreement shows little. RPBE has no dispersion, so it binds large fragments too weakly, to the slab and to each other. A star marks what is adsorbed. Energies are electronic, with no zero-point energy unless they say so. PET-MAD ran with D3 dispersion. The slab is Rh120, with its lowest 60 atoms held, in a cell of 1.78 nm² by 27.5 Å, with a dipole correction. Its k-mesh is 2×2 shifted for structures and 2×2 shifted for energies, which are extrapolated from a Gaussian smearing of 0.2 eV. Each energy had a search for lower electronic states. rev-vdW-DF2's also tested for a magnet, and the other methods have spin only where it found one. In a bond or a structure the slab's atoms are marked (s) and the layer's (l), and z is from the slab's highest atom under the layer alone. Atoms count as bonded within 1.22 times the sum of their covalent radii plus 0.1 Å, and hollows of different stacking aren't told apart. Wavenumbers are with the slab held still, so by the reduced mass the stretch of a bond to one of its atoms is too low, by up to about half where that atom is much the lighter. The layer is held still too, so the stretch of a heavy atom's bond to one of its light atoms can be several times too low. The layer serves as the surface. Its atoms stay near their places in the lowest arrangement found in which all touch the slab, and none of the slab's moves by over about 1.8 Å. Each energy is taken against that layer alone. Whatever the equation names is added to the whole layer. Whether such a layer would form, or last at a process's temperature, isn't tested here. Each reactant and product is at its lowest found, in a cell of its own with the whole layer.", "the_layer_alone_in_rev-vdW-DF2": {"copies_by_their_bonds": {"B to 5 Rh": 11, "B to 6 Rh": 6, "B to 7 Rh": 2, "B to 3 Rh": 1}, "contacts_of_bonding_length_between_copies": {"B–B": 2}, "copies_under_a_slab_atom": 9, "it_rebuilds_the_face": "It moves atoms of the slab by up to about 1.6 Å."}, "search": "The learned potential PET-MAD began 18 scans and 40 guesses with the bonds half made, and refined the lowest. DFT tried 3 of its lowest paths, and a lower one may exist. Moves between sites are taken to be faster than the step.", "known_errors": ["Against 15 barriers of small molecules on Ru, Rh, Ir and NiAl, derived from measurements (three are those of functionals that match molecular beams, one of them RPBE), the mean absolute error was 0.41 eV (46% of the mean size) in rev-vdW-DF2, 0.50 (55%) in r²SCAN+rVV10, 0.35 (39%) in optB88-vdW and 0.16 (18%) in RPBE. On average rev-vdW-DF2 put the 7 from the gas 0.56 eV (77%) too low, the 5 splittings on the surface 0.29 eV (31%) too low and the 3 recombinations 0.28 eV (22%) too high. In rev-vdW-DF2, 29 differences between them of over 0.2 eV (0.87 on average) were 58% off, and 86% had the right sign. So rev-vdW-DF2 missed our pass mark (0.2 eV and 25%, with differences under 50% off and 85% right in sign). RPBE met it. Trends between faces are barely tested. No measured case had a halogen, a precursor or a large ligand, or was on Mo or a silicide.", "In all 26 whole reactions that were checked against tabulated enthalpies (of metal halides, carbonyls and RuO₄), all four methods put the way from the gaseous precursor to the film too far uphill, by a mean 1.6 to 1.9 eV a molecule (47% to 57% of the mean size). Their spread doesn't show this error, and how it's shared among the steps is unknown.", "That check is of clean faces. Among spectators only two values were checked, water's binding among O on Ru and CO's barrier to burning among O on Rh (with 0.44 of a layer, against the measured 0.5), and the mean absolute error was 0.18 eV (20% of the mean size) in rev-vdW-DF2, 0.33 (37%) in r²SCAN+rVV10, 0.18 (21%) in optB88-vdW and 0.27 (30%) in RPBE. These are too few for a pass.", "A lower arrangement may exist. A fragment that is no step's reactant has seldom had such a start.", "Of 161 random states and tops on covered faces, a search twice as long from another seed found one lower by over 0.1 eV for 29 (18%), by 1.12 eV at most, and only a higher one for 25. It found one for 1 of the 2 that had none.", "In 14 random cases with no spin in the narrower cells, VASP's r²SCAN+rVV10 gave the saddles' heights over their two ends within 0.008 eV of this program's on average (1.0% of their mean size), and 0.04 eV at worst."], "outcome": "The top is a saddle that was converged on DFT's forces, with a negative curvature along its mode. DFT relaxations from its two sides gave the structures before and after it. Those could stop at 0.05 eV/Å, so either may be a shelf and no true minimum.", "top_above_the_reactants_eV": {"covered": {"rev-vdW-DF2": 0.99, "r²SCAN+rVV10": 1.01, "optB88-vdW": 1.16, "RPBE": 1.48, "range": "0.49 eV, 42% of their mean size (0.17 eV without RPBE)"}, "clean": {"rev-vdW-DF2": 1.41, "r²SCAN+rVV10": 1.39, "optB88-vdW": 1.52, "RPBE": 1.71}}, "top_above_the_free_molecule_eV": {"covered": {"rev-vdW-DF2": -2.28, "r²SCAN+rVV10": -2.95, "optB88-vdW": -2.09, "RPBE": 0.93, "range": "3.88 eV, 188% of their mean size (0.86 eV without RPBE)", "signs": "differ, but only by RPBE's"}, "clean": {"rev-vdW-DF2": -2.63, "r²SCAN+rVV10": -3.41, "optB88-vdW": -2.56, "RPBE": 0.2}}, "rise_of_the_top_from_the_clean_face_eV": {"rev-vdW-DF2": 0.35, "r²SCAN+rVV10": 0.46, "optB88-vdW": 0.47, "RPBE": 0.73, "range": "0.38 eV, 76% of their mean size (0.12 eV without RPBE)", "signs": "agree"}, "rates": {"about": "By transition-state theory, at kT/h over the highest in free energy of the top and the two sides, with no tunnelling, diffusion or count of equivalent paths. Where two fragments meet, a constant is per site, and is to be multiplied by both coverages. The adsorbate's atoms vibrate harmonically on a rigid slab, with imaginary modes and those under 50 cm⁻¹ raised to that, which understates the entropy of what is loosely bound. They leave out the layer's own vibrations and the entropy of its arrangements. The products apart have no energy here, so no rise to them is counted.", "°C": [200, 300, 400], "forward": {"rev-vdW-DF2_zero_point_change_to_the_top_eV": -0.16, "rev-vdW-DF2_prefactor_over_the_top_at_300_°C_per_s": "2.2e+12", "log10_rate_constant_per_s": {"rev-vdW-DF2": [3.4, 5.0, 6.1], "r²SCAN+rVV10": [3.2, 4.8, 6.0], "optB88-vdW": [1.6, 3.5, 4.9], "RPBE": [-1.8, 0.8, 2.5], "range": [5.2, 4.2, 3.6], "range_without_RPBE": [1.8, 1.5, 1.2]}}, "from_the_gas": {"about": "Of an ideal gas that is trapped at every collision, and then either leaves or takes this step, on 15 sites a nm².", "collisions_per_site_and_s_at_10_Pa": [4200.0, 3800.0, 3500.0], "log10_chance_per_collision": {"rev-vdW-DF2": [0.0, 0.0, 0.0], "r²SCAN+rVV10": [0.0, 0.0, 0.0], "optB88-vdW": [0.0, 0.0, 0.0], "RPBE": [-15.3, -13.8, -12.7], "range": [15.3, 13.8, 12.7], "range_without_RPBE": [0.0, 0.0, 0.0]}}}, "in_rev-vdW-DF2": {"apart": {"Rh(hfac)(CO)2*": "Rh to 1 B and 3 Rh; C to 1 Rh (×5)"}, "along_the_path": {"before": {"eV_against_the_top_on_the_structures_mesh": -0.93, "parting_C8–H9_Å": 1.11, "bonded": "Rh to 1 B and 2 Rh; C to 1 Rh (×5); O to 1 B"}, "top": {"eV_against_the_top_on_the_structures_mesh": 0.0, "parting_C8–H9_Å": 1.76, "bonded": "Rh to 1 B and 2 Rh; C to 1 Rh (×3); C to 2 Rh; H to 1 Rh; O to 1 B"}, "after": {"eV_against_the_top_on_the_structures_mesh": -0.31, "parting_C8–H9_Å": 2.75, "bonded": "Rh to 1 B and 2 Rh; C to 1 Rh (×3); C to 2 Rh; H to 1 Rh; O to 1 B"}}, "at_the_top": {"bonds_to_the_slab_Å": {"Rh1–B(l)": [2.06], "Rh1–Rh(s)": [2.67, 2.7], "C2–Rh(s)": [2.0], "C4–Rh(s)": [1.91], "C8–Rh(s)": [2.14, 2.18], "H9–Rh(s)": [1.62], "C10–Rh(s)": [2.08], "O11–B(l)": [1.47]}, "own_bonds_Å": {"Rh1–C2": 2.02, "C2–O3": 1.17, "Rh1–C4": 2.15, "C4–O5": 1.17, "Rh1–O6": 2.14, "O6–C7": 1.27, "C7–C8": 1.46, "C8–C10": 1.5, "Rh1–O11": 2.2, "C10–O11": 1.47, "C10–C12": 1.54, "C12–F13": 1.35, "C12–F14": 1.37, "C12–F15": 1.35, "C7–C16": 1.55, "C16–F17": 1.35, "C16–F18": 1.36, "C16–F19": 1.34}, "bader_charge_e": -1.57, "bader_charges_e": {"Rh1": 0.48, "C2": 0.85, "O3": -1.07, "C4": 0.84, "O5": -1.08, "O6": -1.06, "C7": 0.83, "C8": -0.2, "C10": 0.32, "O11": -1.21, "C12": 1.73, "F13": -0.61, "F14": -0.64, "F15": -0.64, "C16": 1.76, "F17": -0.61, "F18": -0.64, "F19": -0.63}, "work_function_eV": {"the_layer_alone": 5.22, "with_it": 5.54}, "wavenumbers_cm-1": "794i 31 55 61 69 72 79 83 91 110 114 123 147 181 182 206 209 220 250 258 282 316 338 378 392 395 430 443 455 460 477 484 491 504 508 542 550 605 624 655 686 736 758 834 881 961 1049 1068 1087 1103 1119 1176 1241 1396 1822 1838 1861", "structure_Å": "Rh1 0.00 0.00 1.12; C2 -1.45 1.37 1.41; O3 -1.88 1.87 2.38; C4 -1.54 -1.50 1.12; O5 -2.08 -1.81 2.11; O6 1.60 1.04 2.09; C7 2.80 1.01 1.68; C8 3.35 0.04 0.74; H9 5.07 -0.08 1.11; C10 2.90 -1.39 0.75; O11 1.45 -1.63 0.79; C12 3.40 -2.21 1.96; F13 2.90 -1.68 3.10; F14 2.97 -3.51 1.91; F15 4.74 -2.24 2.09; C16 3.68 1.98 2.51; F17 3.97 1.37 3.68; F18 4.87 2.32 1.94; F19 3.03 3.12 2.78; Rh(s) -1.61 1.35 -0.59; Rh(s) -1.15 -1.53 -0.76; B(l) 0.28 0.35 -0.89; Rh(s) 2.51 0.81 -1.06; Rh(s) 5.14 0.07 -0.50; Rh(s) 3.19 -1.82 -1.26; B(l) 1.06 -1.97 -0.59"}}, "notes": ["Rh(hfac)(CO)2* is bound differently on the clean face (Rh to 5 Rh; C to 1 Rh (×4); O to 1 Rh), so the two faces' values are of unlike states."], "notes_on_the_results": {"doubts": ["The top moves an atom of the slab or the layer by 0.8 Å, so it doesn't simply lie on the face as that was cut."]}, "run_times": ["a search for a fragment's layers with the learned potential PET-MAD (162 atoms): 10,032 s on 16 vCPUs (AMD EPYC).", "anneals by molecular dynamics, and relaxations with a learned potential, and not DFT (140 atoms): 76 s on one shared H100.", "relaxations with a learned potential, and not DFT (140 atoms): 1 s on one shared H100.", "rev-vdW-DF2 relaxation of a slab in our DFT code, 5 runs (140 atoms): 194 to 469 s each on 16 vCPUs (AMD EPYC, Intel Xeon).", "rev-vdW-DF2 single point on a slab in our DFT code, with a search for lower electronic states, 4 runs (140 to 159 atoms): 91 to 1,140 s each on 16 vCPUs (AMD EPYC, Intel Xeon).", "a search for a fragment's poses with the learned potential PET-MAD (159 atoms): 2,841 s on 16 vCPUs (AMD EPYC).", "a search for a step's saddles with the learned potential PET-MAD (159 atoms): 1,923 s on 16 vCPUs (Intel Xeon).", "rev-vdW-DF2 search for a saddle and its ends in our DFT code, with the learned potential PET-MAD choosing the steps (159 atoms): 16,373 s on 16 vCPUs (Intel Xeon).", "r²SCAN+rVV10 single point on a slab in our DFT code, with a search for lower electronic states, 2 runs (140 to 159 atoms): 501 to 618 s each on 16 vCPUs (Intel Xeon).", "optB88-vdW single point on a slab in our DFT code, with a search for lower electronic states, 2 runs (140 to 159 atoms): 351 to 731 s each on 16 vCPUs (Intel Xeon).", "RPBE single point on a slab in our DFT code, with a search for lower electronic states, 2 runs (140 to 159 atoms): 81 to 460 s each on 16 vCPUs (AMD EPYC, Intel Xeon).", "rev-vdW-DF2 force constants of an adsorbate by finite differences in our DFT code, 4 runs (159 atoms): 1,530 to 4,885 s each on 16 vCPUs (AMD EPYC, Intel Xeon)."]}